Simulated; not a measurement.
{"formula": "SmTiO3", "space_group": "Pnma", "property": "infrared spectrum", "method": {"name": "r²SCAN+U (U = 1.4 eV on Ti), from the harmonic vibrations at Γ and the Born charges, with those charges from Berry phases, and with the electronic permittivity in HSE06", "program": "our DFT code", "known_error": "In our tests of r²SCAN on 200 measured infrared and Raman lines of 41 crystals, half of the frequencies were within 1.6% and nine in ten within 7%, soft ones worst, but no intensity was compared with a measurement; none of those tests used our PAW files with 4f in the core or was on a magnet."}, "notes": ["In our tests HSE06's electronic permittivity was 5% below the measured one in MnO, and 7 to 25% below PBEsol+U's in four oxides.", "By symmetry, the optical modes are 7Ag + 5B1g + 7B2g + 5B3g, seen in Raman spectra alone; 9B1u + 7B2u + 9B3u, seen in infrared spectra alone; and 8Au, seen in neither.", "Only a few kinds of bond are examined in naming a mode's motion, so it may also stretch others.", "The lines are at their harmonic, transverse frequencies. Stability away from Γ wasn't calculated. Intensities are areas, averaged over directions and for a mole of the formula as it's written. A relative one has the largest as 100, and is null where symmetry forbids the line. Brackets give the direction of the field that is absorbed. Only the main shares of the kinetic energy are given.", "The remaining notes are on the crystal's structure and ground state.", "Sm is calculated as trivalent, with its 4f electrons held in the core, so their moment and levels are left out. Its PAW file is pslibrary's, regenerated with an added f projector that was set by agreement with VASP.", "Sm's empty 4f level may really lie below the conduction band, and narrow the gap.", "r²SCAN+U can choose the wrong magnetic order, or give one to a crystal that really has none.", "A U can give moments to a compound with one d electron that really has none, as it does the metal SrVO₃, and VO₂, whose ions really pair."], "caution": "The crystal's structure or ground state is in some doubt; see the notes after the results.", "structure": {"cell": {"a": 5.774, "b": 7.699, "c": 5.422}, "sites": [["Sm", "4c", 0.0712, 0.25, 0.4787], ["Ti", "4a", 0, 0, 0], ["O", "4c", 0.4668, 0.25, 0.6108], ["O", "8d", 0.1937, 0.5524, 0.6955]], "relaxed_in": "r²SCAN+U (U = 1.4 eV on Ti)", "starting_structure": "a calculated one from the Materials Project"}, "values": {"infrared_active_lines": 25, "strongest_line_cm-1": 359, "its_intensity_km_per_mol": 879, "total_intensity_km_per_mol": 5069, "highest_polar_longitudinal_frequency_cm-1": 685, "lines": [{"frequency_cm-1": 95, "symmetry": "Au", "relative_intensity": null, "raman_active": false, "kinetic_energy": "Sm 92%"}, {"frequency_cm-1": 109, "symmetry": "B2g", "relative_intensity": null, "raman_active": true, "kinetic_energy": "Sm 96%"}, {"frequency_cm-1": 111, "symmetry": "Ag", "relative_intensity": null, "raman_active": true, "kinetic_energy": "Sm 96%"}, {"frequency_cm-1": 112, "symmetry": "B3u (∥ a)", "relative_intensity": 0, "raman_active": false, "kinetic_energy": "Sm 84%"}, {"frequency_cm-1": 123, "symmetry": "B1u (∥ c)", "relative_intensity": 0, "raman_active": false, "kinetic_energy": "Sm 85%"}, {"frequency_cm-1": 128, "symmetry": "B3g", "relative_intensity": null, "raman_active": true, "kinetic_energy": "Sm 97%"}, {"frequency_cm-1": 133, "symmetry": "Ag", "relative_intensity": null, "raman_active": true, "kinetic_energy": "Sm 95%"}, {"frequency_cm-1": 136, "symmetry": "B1g", "relative_intensity": null, "raman_active": true, "kinetic_energy": "Sm 92%"}, {"frequency_cm-1": 164, "symmetry": "B2g", "relative_intensity": null, "raman_active": true, "kinetic_energy": "Sm 99%"}, {"frequency_cm-1": 171, "symmetry": "B2u (∥ b)", "relative_intensity": 27, "raman_active": false, "kinetic_energy": "O 43%, Sm 33%, Ti 24%"}, {"frequency_cm-1": 180, "symmetry": "Au", "relative_intensity": null, "raman_active": false, "kinetic_energy": "Ti 48%, O 47%"}, {"frequency_cm-1": 185, "symmetry": "B1u (∥ c)", "relative_intensity": 26, "raman_active": false, "kinetic_energy": "Sm 36%, O 35%, Ti 29%"}, {"frequency_cm-1": 197, "symmetry": "B2u (∥ b)", "relative_intensity": 0, "raman_active": false, "kinetic_energy": "Ti 74%, O 24%"}, {"frequency_cm-1": 208, "symmetry": "B3u (∥ a)", "relative_intensity": 18, "raman_active": false, "kinetic_energy": "Ti 38%, Sm 38%, O 24%"}, {"frequency_cm-1": 228, "symmetry": "Au", "relative_intensity": null, "raman_active": false, "kinetic_energy": "Ti 90%"}, {"frequency_cm-1": 247, "symmetry": "B1g", "relative_intensity": null, "raman_active": true, "kinetic_energy": "O 97%"}, {"frequency_cm-1": 258, "symmetry": "Ag", "relative_intensity": null, "raman_active": true, "kinetic_energy": "O 94%"}, {"frequency_cm-1": 262, "symmetry": "B3g", "relative_intensity": null, "raman_active": true, "kinetic_energy": "O 100%", "motion": "stretches Ti–O"}, {"frequency_cm-1": 269, "symmetry": "B3u (∥ a)", "relative_intensity": 5, "raman_active": false, "kinetic_energy": "Ti 50%, O 49%"}, {"frequency_cm-1": 281, "symmetry": "B1g", "relative_intensity": null, "raman_active": true, "kinetic_energy": "O 100%"}, {"frequency_cm-1": 284, "symmetry": "B2g", "relative_intensity": null, "raman_active": true, "kinetic_energy": "O 99%"}, {"frequency_cm-1": 285, "symmetry": "Au", "relative_intensity": null, "raman_active": false, "kinetic_energy": "O 68%, Ti 32%"}, {"frequency_cm-1": 299, "symmetry": "B3u (∥ a)", "relative_intensity": 9, "raman_active": false, "kinetic_energy": "O 76%, Ti 19%"}, {"frequency_cm-1": 299, "symmetry": "B1u (∥ c)", "relative_intensity": 14, "raman_active": false, "kinetic_energy": "Ti 51%, O 42%"}, {"frequency_cm-1": 301, "symmetry": "Ag", "relative_intensity": null, "raman_active": true, "kinetic_energy": "O 99%"}, {"frequency_cm-1": 312, "symmetry": "B2g", "relative_intensity": null, "raman_active": true, "kinetic_energy": "O 96%"}, {"frequency_cm-1": 322, "symmetry": "B1u (∥ c)", "relative_intensity": 26, "raman_active": false, "kinetic_energy": "O 58%, Ti 40%"}, {"frequency_cm-1": 322, "symmetry": "B2u (∥ b)", "relative_intensity": 52, "raman_active": false, "kinetic_energy": "Ti 54%, O 44%"}, {"frequency_cm-1": 333, "symmetry": "B3g", "relative_intensity": null, "raman_active": true, "kinetic_energy": "O 97%", "motion": "stretches Ti–O"}, {"frequency_cm-1": 334, "symmetry": "B1u (∥ c)", "relative_intensity": 1, "raman_active": false, "kinetic_energy": "O 72%, Ti 25%"}, {"frequency_cm-1": 339, "symmetry": "B2u (∥ b)", "relative_intensity": 10, "raman_active": false, "kinetic_energy": "Ti 95%"}, {"frequency_cm-1": 346, "symmetry": "B3u (∥ a)", "relative_intensity": 0, "raman_active": false, "kinetic_energy": "Ti 51%, O 39%"}, {"frequency_cm-1": 348, "symmetry": "Au", "relative_intensity": null, "raman_active": false, "kinetic_energy": "Ti 60%, O 40%"}, {"frequency_cm-1": 359, "symmetry": "B3u (∥ a)", "relative_intensity": 100, "raman_active": false, "kinetic_energy": "O 50%, Ti 49%", "motion": "stretches Ti–O"}, {"frequency_cm-1": 366, "symmetry": "Au", "relative_intensity": null, "raman_active": false, "kinetic_energy": "Ti 49%, O 49%", "motion": "stretches Ti–O"}, {"frequency_cm-1": 369, "symmetry": "B2u (∥ b)", "relative_intensity": 61, "raman_active": false, "kinetic_energy": "O 79%, Ti 19%"}, {"frequency_cm-1": 383, "symmetry": "Ag", "relative_intensity": null, "raman_active": true, "kinetic_energy": "O 98%"}, {"frequency_cm-1": 395, "symmetry": "B1u (∥ c)", "relative_intensity": 18, "raman_active": false, "kinetic_energy": "Ti 54%, O 43%", "motion": "stretches Ti–O"}, {"frequency_cm-1": 411, "symmetry": "B1u (∥ c)", "relative_intensity": 72, "raman_active": false, "kinetic_energy": "Ti 58%, O 40%", "motion": "stretches Ti–O"}, {"frequency_cm-1": 432, "symmetry": "B3g", "relative_intensity": null, "raman_active": true, "kinetic_energy": "O 100%"}, {"frequency_cm-1": 434, "symmetry": "Ag", "relative_intensity": null, "raman_active": true, "kinetic_energy": "O 99%", "motion": "stretches Ti–O"}, {"frequency_cm-1": 438, "symmetry": "B3u (∥ a)", "relative_intensity": 20, "raman_active": false, "kinetic_energy": "O 71%, Ti 28%", "motion": "stretches Ti–O"}, {"frequency_cm-1": 462, "symmetry": "B2g", "relative_intensity": null, "raman_active": true, "kinetic_energy": "O 99%"}, {"frequency_cm-1": 475, "symmetry": "B1g", "relative_intensity": null, "raman_active": true, "kinetic_energy": "O 98%", "motion": "stretches Ti–O"}, {"frequency_cm-1": 481, "symmetry": "Au", "relative_intensity": null, "raman_active": false, "kinetic_energy": "O 89%", "motion": "stretches Ti–O"}, {"frequency_cm-1": 483, "symmetry": "B2u (∥ b)", "relative_intensity": 1, "raman_active": false, "kinetic_energy": "O 91%", "motion": "stretches Ti–O"}, {"frequency_cm-1": 487, "symmetry": "B1u (∥ c)", "relative_intensity": 4, "raman_active": false, "kinetic_energy": "O 96%"}, {"frequency_cm-1": 500, "symmetry": "Ag", "relative_intensity": null, "raman_active": true, "kinetic_energy": "O 100%", "motion": "stretches Ti–O"}, {"frequency_cm-1": 501, "symmetry": "B3u (∥ a)", "relative_intensity": 34, "raman_active": false, "kinetic_energy": "O 94%", "motion": "stretches Ti–O"}, {"frequency_cm-1": 503, "symmetry": "B2g", "relative_intensity": null, "raman_active": true, "kinetic_energy": "O 100%"}, {"frequency_cm-1": 514, "symmetry": "Au", "relative_intensity": null, "raman_active": false, "kinetic_energy": "O 91%", "motion": "stretches Ti–O"}, {"frequency_cm-1": 523, "symmetry": "B1u (∥ c)", "relative_intensity": 31, "raman_active": false, "kinetic_energy": "O 91%", "motion": "stretches Ti–O"}, {"frequency_cm-1": 525, "symmetry": "B2u (∥ b)", "relative_intensity": 44, "raman_active": false, "kinetic_energy": "O 95%", "motion": "stretches Ti–O"}, {"frequency_cm-1": 543, "symmetry": "B3u (∥ a)", "relative_intensity": 0, "raman_active": false, "kinetic_energy": "O 73%, Ti 26%"}, {"frequency_cm-1": 609, "symmetry": "B2g", "relative_intensity": null, "raman_active": true, "kinetic_energy": "O 100%", "motion": "stretches Ti–O"}, {"frequency_cm-1": 639, "symmetry": "B1g", "relative_intensity": null, "raman_active": true, "kinetic_energy": "O 98%", "motion": "stretches Ti–O"}, {"frequency_cm-1": 648, "symmetry": "B3g", "relative_intensity": null, "raman_active": true, "kinetic_energy": "O 100%", "motion": "stretches Ti–O"}]}, "ground_state": {"method": "r²SCAN+U", "program": "our DFT code", "energy_above_hull_meV_per_atom": 0, "magnetic_order_without_4f_moments": "ferromagnetic"}, "notes_on_the_results": {"notes": ["The Born charges, as means over directions and each element's atoms, are 4.07 for Sm, 3.70 for Ti and −2.59 for O. A line's dipole needn't follow from the mean Born charges, since their principal values run from −3.51 to −1.71 for O.", "The remaining notes are on the crystal's structure and ground state.", "The lowest calculated mixture of competing phases rests on the fitted energy of Ti, with which that metal's compounds are usually off by 0.1 eV for each of its atoms, and seldom by over 0.3. Alloys and other metal-rich compounds of Ti are left out in r²SCAN+U, and one of them might lower the mixture."]}, "run_times": {"this_property": ["Our DFT code, r²SCAN+U finite-difference Γ-point phonons with their ground state (20 atoms, 96 k-points, spin-polarised): 13 min on 16 vCPUs (AMD EPYC).", "Our DFT code, r²SCAN+U single point with Berry-phase polarisation, 18 runs (20 atoms, 245 k-points, spin-polarised): 20 to 81 s each on 16 vCPUs (AMD EPYC), summing to 19 min.", "Our DFT code, HSE06 single point (20 atoms, 36 k-points, spin-polarised): 4.1 min on 16 vCPUs (AMD EPYC).", "Our DFT code, HSE06 DFPT permittivity and Born charges with their ground state (20 atoms, 36 k-points, spin-polarised): 41 min on 32 vCPUs (AMD EPYC).", "Together these used 32 vCPU-hours."]}}